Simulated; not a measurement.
{"formula": "Mo3Al2C", "space_group": "P4_132", "property": "plasma frequency and Fermi velocity", "method": {"name": "r²SCAN", "program": "The DFT code and BoltzTraP2 26.3.1", "known_error": "In our tests on 28 metals, its plasma frequencies missed the measured ones by 13% in the median and were mostly too high, most of all in the magnets Fe and FeSn, at 1.7 and 2.6 times the measured."}, "notes": ["BoltzTraP2 interpolated the bands from 182 irreducible k-points. The sums over the Fermi surface are at 300 K, without spin–orbit coupling. The plasma frequency is Drude's, unscreened. All electrons are taken to have one mean free path λ, which isn't calculated. Correlations that make electrons heavier are left out."], "structure": {"cell": {"a": 6.853}, "sites": [["Mo", "12d", 0.125, 0.2015, 0.4515], ["Al", "8c", 0.0668, 0.0668, 0.0668], ["C", "4a", 0.375, 0.375, 0.375]], "relaxed_in": "r²SCAN", "starting_structure": "a calculated one from the Materials Project"}, "values": {"plasma_frequency_eV": 2.16, "rms_fermi_velocity_1e5_m_per_s": 2.07, "resistivity_times_mean_free_path_1e-16_ohm_m2": 23.9}, "ground_state": {"method": "r²SCAN", "program": "dft", "energy_above_hull_meV_per_atom": 61, "magnetic_order": "none"}, "run_times": {"this_property": ["r²SCAN single point with band energies, 3 runs (24 atoms, 128 k-points): from 27 s (bands at 19 k-points) to 91 s (bands at 85 k-points) on 4 vCPUs (Intel Xeon 6975P-C), summing to 2.8 min.", "r²SCAN single point with band energies, 4 runs (24 atoms, 128 k-points): from 6 s (bands at 182 k-points) to 8 s (bands at 320 k-points) on one H100 GPU, summing to 31 s.", "BoltzTraP2, band interpolation and Boltzmann transport, 4 runs (24 atoms, 11 bands): from 2 s (19 irreducible k-points) to 3 s (182 irreducible k-points) on 4 vCPUs (Intel Xeon), summing to 10 s.", "Together these used 12 vCPU-minutes and 31 s of an H100."]}}